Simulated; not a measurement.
{"formula": "RbK2PuI6", "space_group": "R3", "property": "effective masses", "method": {"name": "r²SCAN+rVV10 without spin–orbit coupling or phonons, as the bare bands' conductivity masses, averaged over each edge's carriers at 300 K", "program": "The DFT code and BoltzTraP2 26.3.1"}, "notes": ["A carrier's mass is the harmonic mean over directions.", "The distance to the next band is the least at one k-point, among the states within 0.1 eV of the edge.", "The masses are averaged over magnetic domains.", "A density-of-states mass is that of one band with both spins which would hold as many carriers.", "The moments are held in their order, which a real crystal may have lost at 300 K. Another order, even of nearly the same energy, can halve or double a heavy mass.", "Values are capped at 50 mₑ. A heavier mass is only rough, and the interpolation's noise can make it far too light.", "In reality an actinide's 5f bands are much changed by spin–orbit coupling and by correlation, which are left out, so the figures for any edge that is made of them are only a rough guide.", "Coordinates of k are in the reciprocal axes of the conventional cell.", "The remaining notes are on the crystal's structure and ground state.", "A partly filled 5f shell has several states in r²SCAN, and a calculation can end in one that is up to 0.1 eV per atom above the lowest, with another gap and another ranking of the magnetic orders.", "r²SCAN puts the filled 5f levels of plutonium too high and the empty ones too low, so the real gap may be much wider than r²SCAN's, as it was by 1.5 to 2 eV in our tests of three dioxides.", "With spin–orbit coupling a gap in r²SCAN+rVV10 is usually too narrow, so it needn't be nearer the real one than the gap without.", "r²SCAN+rVV10 can choose the wrong magnetic order, or give one to a crystal that really has none."], "caution": "Some of these results are doubtful; see the notes after them.", "values": {"electron_mass_mₑ": "over 50", "electron_masses_by_direction_mₑ": {"in the ab plane": "over 50", "along c": "over 50"}, "electron_density_of_states_mass_mₑ": 17, "effective_density_of_conduction_states_at_300_K_per_cm3": 1.7e+21, "conduction_bottom_at": "zone-boundary point k = (0.5, 0, 0.5)", "distance_to_the_next_conduction_band_of_its_spin_eV": 0.01, "distance_to_the_conduction_bottom_of_the_other_spin_eV": 1.72, "hole_mass_mₑ": "over 50", "hole_masses_by_direction_mₑ": {"in the ab plane": "over 50", "along c": "over 50"}, "hole_density_of_states_mass_mₑ": 18, "effective_density_of_valence_states_at_300_K_per_cm3": 1.9e+21, "valence_top_at": "zone-boundary point k = (0.5, 0, 0.5)", "distance_to_the_next_valence_band_of_its_spin_eV": 0.19, "distance_to_the_valence_top_of_the_other_spin_eV": 1.05}, "structure": {"cell": {"a": 8.658, "c": 22.349}, "sites": [["Rb", "3a", 0, 0, 0], ["K", "3a", 0, 0, 0.1985], ["K", "3a", 0, 0, 0.7167], ["Pu", "3a", 0, 0, 0.514], ["I", "9b", 0.0534, 0.3522, 0.1033], ["I", "9b", 0.0567, 0.6772, 0.2668]], "relaxed_in": "r²SCAN+rVV10", "starting_structure": "a calculated one from the Alexandria database"}, "ground_state": {"method": "r²SCAN+rVV10", "program": "dft", "energy_above_hull_meV_per_atom": 55, "magnetic_order": "ferromagnetic", "kind_of_order_is_decided_in_this_method": false}, "notes_on_the_results": {"notes": ["Electrons, whose edge lies at the zone-boundary point k = (0.5, 0, 0.5): 96 mₑ in the ab plane and 55 along c, with a harmonic mean of 77. Their density-of-states mass, that of one band with both spins which would hold as many carriers as all their valleys do, is 16.6 mₑ. At the edge's own wavevector, the next band of its spin lies 0.03 eV higher. Among the states within 0.1 eV of the edge, that vertical distance falls to about 0.01 eV. The other spin's edge lies about 1.72 eV higher.", "Holes, whose edge lies at the zone-boundary point k = (0.5, 0, 0.5): 17000 mₑ in the ab plane and 40000 along c, with a harmonic mean of 21000. Their density-of-states mass, that of one band with both spins which would hold as many carriers as all their valleys do, is 18.0 mₑ. At the edge's own wavevector, the next band of its spin lies 0.19 eV lower. Among the states within 0.1 eV of the edge, that vertical distance is no smaller. The other spin's edge lies about 1.05 eV lower.", "HSE06 puts the valence top at Γ, so the holes' masses may differ from these.", "The gap of these bands, 1.07 eV, is well under HSE06's, 3.00, so their edges may be other states than the real ones, or have other shapes.", "A check of the slopes at some points suggests that the interpolation makes the electrons about 9% too heavy.", "The remaining notes are on the crystal's structure and ground state.", "The ground state's moments on plutonium are the spins alone, without the orbital moments that spin–orbit coupling brings. The real moments on plutonium, and their order, may be quite different, or they may vanish.", "The magnetic order is undecided, since the lowest states are too close to rank with confidence.", "A distortion to a lower symmetry strains the crystal by up to 0.2% and shifts atoms by up to 0.02 Å, which is averaged out in the structure that is given."], "on_the_method": {"known_error": "We have no test on magnets or on bands as narrow as its electrons' and holes', whose masses depend strongly on the functional, and whose real carriers often hop as small polarons."}}, "run_times": {"this_property": ["r²SCAN+rVV10 single point with band energies, 5 runs (10 atoms, 108 k-points, spin-polarised): from 8.1 min (bands at 1 k-point) to 20 min (bands at 320 k-points) on 16 vCPUs (Intel Xeon), summing to 57 min.", "BoltzTraP2, band interpolation and Boltzmann transport (10 atoms, 6 bands, 70 irreducible k-points): 3 s on 4 vCPUs (Intel Xeon).", "Together these used 15 vCPU-hours."]}}